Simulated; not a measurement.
{"formula": "YInWO6", "space_group": "P4_2nm", "property": "dielectric response", "method": {"name": "r²SCAN perturbation theory, at 0 K", "program": "dft", "known_error": "In our tests against measurements, in r²SCAN, electronic permittivities under 5, in transition metals' compounds, were typically 10% off (4 crystals), and static ones from 20 to 40 were 16% off (20, mostly measured at room temperature)."}, "notes": ["The indices and the reflectance, at normal incidence, hold well below the gap and above the vibrations, and the polarisability is by Clausius and Mossotti's relation. A single permittivity is a mean over directions, and the single index and the reflectance follow from the mean electronic permittivity. The principal indices are listed lowest first, and the birefringence is their spread.", "Tensors have x along a and y in the plane of a and b, and a Born tensor is that of the atom at its site's listed position, with a row for each direction of the field. An element's sites are numbered in the structure's order.", "The listed frequencies are harmonic, at Γ and transverse, with each degenerate set given once. Stability away from Γ wasn't calculated.", "The static permittivity is for a cell that keeps its shape, so it leaves out any part from a piezoelectric strain.", "The values leave out spin–orbit coupling.", "The remaining notes are on the crystal's structure and ground state.", "The gap in r²SCAN is typically 20 to 30% too narrow, by our tests."], "values": {"static_permittivity": 27.1, "electronic_permittivity": 4.68, "ionic_permittivity": 22.5, "refractive_index": 2.16, "principal_refractive_indices": [2.135, 2.135, 2.22], "birefringence": 0.084, "reflectance_below_the_gap": 0.135, "electronic_polarisability_Å3_per_formula_unit": 15.3, "static_permittivity_tensor": [[29.9, 0, 0], [0, 29.9, 0], [0, 0, 21.5]], "electronic_permittivity_tensor": [[4.56, 0, 0], [0, 4.56, 0], [0, 0, 4.93]], "born_charges_e": [{"site": "Y", "mean": 4.27, "tensor": [[4.15, -0.49, 0], [-0.49, 4.15, 0], [0, 0, 4.51]]}, {"site": "In", "mean": 3.9, "tensor": [[3.76, -0.31, 0], [-0.31, 3.76, 0], [0, 0, 4.19]]}, {"site": "W", "mean": 7.88, "tensor": [[7.69, -0.74, 0], [-0.74, 7.69, 0], [0, 0, 8.26]]}, {"site": "O1", "mean": -2.71, "tensor": [[-2.42, -1.06, 0.93], [-1.06, -2.42, 0.93], [0.72, 0.72, -3.29]]}, {"site": "O2", "mean": -2.6, "tensor": [[-2.24, -0.96, -0.78], [-0.96, -2.24, -0.78], [-0.77, -0.77, -3.32]]}, {"site": "O3", "mean": -2.72, "tensor": [[-3.14, -1.86, -0.02], [-1.86, -3.14, -0.02], [-0.12, -0.12, -1.88]]}], "infrared_active_frequencies_cm-1": [69, 80, 139, 171, 223, 229, 246, 246, 259, 288, 329, 362, 398, 447, 462, 493, 517, 518, 596, 624, 656, 834], "permittivity_that_each_adds": [0.21, 0.51, 7.81, 0.17, 0.13, 0.02, 2.9, 1.25, 2.56, 0.0, 4.05, 0.0, 0.36, 0.27, 0.04, 1.11, 0.63, 0.04, 0.0, 0.25, 0.13, 0.0], "other_optical_frequencies_cm-1": [107, 115, 157, 201, 215, 250, 277, 401, 409, 414, 508, 587, 617, 733, 844], "highest_polar_longitudinal_frequency_cm-1": 834}, "structure": {"cell": {"a": 4.895, "c": 9.72}, "sites": [["Y", "2a", 0, 0, 0], ["In", "2a", 0, 0, 0.3306], ["W", "2a", 0, 0, 0.6669], ["O", "4c", 0.1806, 0.1806, 0.514], ["O", "4c", 0.1905, 0.1905, 0.8077], ["O", "4c", 0.2213, 0.2213, 0.1706]], "relaxed_in": "r²SCAN", "starting_structure": "a calculated one from the Alexandria database"}, "ground_state": {"method": "r²SCAN", "program": "dft", "energy_above_hull_meV_per_atom": 68, "magnetic_order": "none"}, "notes_on_the_results": {"notes": ["Of the 22.5 that the ions add to the mean permittivity, 7.81 comes from the vibration at 139 cm⁻¹ (kinetic energy 52% O, 22% Y and 17% In), 4.05 from that at 329 cm⁻¹ (71% O and 29% W) and 2.90 from that at 246 cm⁻¹ (61% O and 27% W). The lowest vibration that adds 0.1 or more is at 69 cm⁻¹ (55% W, 26% Y and 14% In), and adds 0.21. The polar vibrations' mean frequency, weighted by what each adds and taken over inverse squares, is 180 cm⁻¹.", "The lowest optical vibration's kinetic energy is 55% W, 26% Y and 14% In, and the highest one's 99% O."]}, "run_times": {"this_property": ["r²SCAN DFPT Γ-point phonons, permittivity and Born charges with their ground state (18 atoms, 64 k-points, further k-points of its own for the field's response): 37 s on 16 vCPUs (AMD EPYC)."]}}